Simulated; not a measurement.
{"formula": "CsMoF7", "space_group": "Pa-3", "property": "Bader charges", "method": {"name": "r²SCAN, with Bader's analysis of the density", "program": "our DFT code", "known_error": "In our tests on over 100 crystals, our DFT code's and VASP's mean charges of an element differed by 0.01 e in the median, and by about 0.3 e at most, in perchlorates, where our DFT code's match a calculation with all the electrons."}, "notes": ["Sites are numbered by element in the order of the structure's list, and are given only where an element's atoms differ by 0.05 e or more.", "A Bader charge is not an oxidation state: in a salt it's usually smaller, and in an alloy it also counts how the atoms share the space.", "Our own script averages the atoms' charges, and gives any maximum of the density on a bond between two like atoms of a non-metal or metalloid to those atoms.", "The remaining notes are on the crystal's structure and ground state.", "The gap of a halide in r²SCAN is typically 25 to 35% too narrow, by our tests."], "values": {"mean_charges_e": {"Cs": 0.97, "Mo": 3.23, "F": -0.6}, "charges_of_unlike_sites_e": {"F1": -0.57, "F2": -0.63, "F3": -0.58}, "mean_basin_volumes_Å3": {"Cs": 34.8, "Mo": 7.9, "F": 15.2}}, "structure": {"cell": {"a": 10.608}, "sites": [["Cs", "4a", 0, 0, 0], ["Cs", "4b", 0.5, 0.5, 0.5], ["Mo", "8c", 0.2227, 0.2227, 0.2227], ["F", "8c", 0.3246, 0.3246, 0.3246], ["F", "24d", 0.068, 0.1363, 0.2544], ["F", "24d", 0.1157, 0.1445, 0.7672]], "relaxed_in": "r²SCAN", "starting_structure": "a calculated one from the Materials Project"}, "ground_state": {"method": "r²SCAN", "program": "our DFT code", "energy_above_hull_meV_per_atom": 0, "magnetic_order": "none"}, "run_times": {"this_property": ["Our DFT code, r²SCAN single point with Bader charges (72 atoms, 32 k-points): 37 s on 16 vCPUs (Intel Xeon)."]}}